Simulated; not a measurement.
{"property": "core-level binding energies and their shifts (XPS)", "surface": "Si(100)-(2×1), with one H on each dimer atom", "species": "What this step leaves on the surface.", "step": "Ligand exchange on a hydrogen-ended face, on Si(100)-(2×1), with one H on each dimer atom: Mo(NtBu)₂(NMe₂)₂ binds at Si–H and loses NMe₂ as HNMe₂", "equation": "Si–H* + Mo(NtBu)₂(NMe₂)₂ → Si–Mo(NtBu)₂(NMe₂)* + HNMe₂", "notation": "A star marks what is bound to the surface. NtBu is tert-butylimido and NMe₂ is dimethylamido.", "molecules": ["Mo(NtBu)₂(NMe₂)₂, bis(tert-butylimido)bis(dimethylamido)molybdenum", "HNMe₂, dimethylamine"], "structure_from": "r²SCAN+rVV10 in our DFT code relaxed it, after a search with a learned potential. In that functional the step's energy is -0.46 eV, where a negative one is downhill. That doesn't show that the step occurs, and the product may have lower forms.", "series": ["Core levels after a step on several surfaces: Mo(NtBu)₂(NMe₂)₂ binds at X–H and loses NMe₂ as HNMe₂, changing the surface", "Core levels after a step on Si(100)-(2×1), with one H on each dimer atom: M(NtBu)₂(NMe₂)₂ binds at Si–H and loses NMe₂ as HNMe₂, changing the central atom M"], "slab": "The slab was cut from the bulk crystal, with 7 atomic layers and an H-capped back. The lowest 2 layers and their H are held. Here its cell has 56 Si, 47 H, Mo, 10 C and 3 N in all, on 1.18 nm², which makes 0.85 of the added species per nm². This is the flat monohydride, whereas a wafer that was last cleaned in HF is rougher and richer in H.", "definition": "A binding energy is the energy that takes one electron out of that atom's core shell, with the other electrons relaxed and the nuclei held, as in the main line of an X-ray photoelectron spectrum (XPS). It counts from the clean face's vacuum level, with the substrate's own lines held where they are on the clean face, as spectra are aligned in practice. A measured spectrum counts from the sample's Fermi level, and so lies several eV lower, so it's the distances between the lines here, the substrate's included, that compare with one. A shift is this line less the other, so that a positive one is a higher binding energy. Its initial-state part is the change in the depth of the shell's Kohn–Sham level without a hole, and its final-state part is the rest, which is negative where the hole is better screened. Satellites, multiplets and vibrations are left out.", "method": "Plane-wave PAW DFT in VASP 6.6.1, in r²SCAN, HSE06 and PBEsol, all on that one structure, with a cutoff of 450 eV, real-space projectors, Gaussian smearing of 0.05 eV, a shifted 2×2 mesh, and the Coulomb kernel cut off across the vacuum. The PAW files are Si_GW, H, Mo_sv, C and N_GW. Each energy is the difference of two self-consistent total energies, with and without the hole (ΔSCF). The hole is spherical and has no spin, and the rest of the core is frozen. The runs have no spin. The electron leaves the slab. Our own classical correction turns the thin slab, with a hole in every cell, into a thick solid with one hole. It treats the hole as a charge in a layered dielectric (after Komsa and Pasquarello, Phys. Rev. Lett. 110, 095505, 2013), whose permittivity is the slab's own answer to a field in r²SCAN. With a hole the bands' fillings are held, with few or no empty bands, so VASP's warnings of too few bands and of their order are expected. The energy is minimised until a step gains under 3 meV, or for at most 16 steps (twice, if those still gain over 30), in PBEsol from the ground state's orbitals, and then in each other functional from the last one's. That aims at the state which grows out of the ground state, though where the hole pulls an empty level down, electrons can drift into it. HSE06 took one point of that mesh, plus r²SCAN's change from there to the whole mesh. Charges are Bader's, from critic2, and count the hole's own. They're only a rough guide to a shift, since a hole makes its atom's basin swell, and the border between two atoms of one element moves easily. So a species' gain of Bader electrons overstates what the hole draws from the slab, most of all where its atom is bonded to the surface. A bond here is a distance within about 0.4 Å of the sum of two covalent radii.", "scale": "", "known_errors": "Our lab check was on bare and ended faces of Si, Ge, diamond and SiC, small organic molecules on Si and Ge, and bare III–V faces. r²SCAN missed 31 measured shifts between two lines of one element in one sample by 0.12 eV on average, or 25% of their mean size (HSE06 by 0.12 eV and PBEsol by 0.14 eV), and by 0.6 at most, and had the right sign in 24 of the 25 of 0.2 eV or more. It missed 6 distances between lines of unlike elements by 0.17 eV on average, or 0.06% (HSE06 by 0.16 eV and PBEsol by 0.24 eV), and by 0.3 at most. In a change of those from one species or surface to another it missed by 0.23 eV, or 25% of the changes' mean size. That met our own marks. It had no case like this one, with such a species on this sort of substrate, so these values' errors may be larger. A transition metal's own line in a compound is less sure: r²SCAN missed 6 measured shifts of Ti, Cr, Fe and Co between gases by 0.45 eV on average, or 18% (HSE06 by 0.30 eV). The scale of Mo is set in a metallic crystal, and carries over to other materials less well. On such scales r²SCAN's binding energies of gases were off from measurements by -0.1 to +0.1 eV for Sn, -1.2 to -0.3 eV for Ti, -1.1 to -0.3 eV for Cr, +0.3 to +0.4 eV for Fe and +0.2 to +0.9 eV for Co (at most 0.3%), and no other element was tested. A distance between such a line and another element's has that error too, and shifts between like compounds should be surer. On the molecules by which we chose the PAW files, r²SCAN's shifts differed on average from those of all-electron PySCF, whose whole core relaxes, by 0.17 eV for Mo (3%; 4 molecules; 0.04 eV in the final-state part alone), 0.04 eV for N (1%; 8 molecules; 0.02 eV in the final-state part alone), 0.05 eV for C (1%; 10 molecules; 0.03 eV in the final-state part alone) and 0.18 eV for Si (7%; 6 molecules; 0.11 eV in the final-state part alone). In tests on a few insulators and semiconductors, a line moved by 0.03 eV on average and 0.16 at most with the holes twice as far apart, at the same coverage (21 holes, in PBEsol); by 0.03 eV on average and 0.10 at most with a thicker slab (9 holes, in PBEsol); by 0.01 eV on average and 0.08 at most with a finer k-mesh (15 holes, in PBEsol); by 0.03 eV on average and 0.13 at most with a cutoff of 600 eV and exact projectors (9 holes, in r²SCAN). No shift of a surface species from a free molecule was checked against measurements, and such a one also has the error of the face's vacuum level. The lines are for this coverage, and include the field of the species in the other cells. In three PBEsol tests outside metals, a quarter of the coverage moved a line by 0.14 to 0.37 eV, or 14 to 27% of the species' change to the vacuum level. A line also depends on its structure: bonds 0.02 Å shorter moved one molecule's Hf 4f by 0.22 eV.", "substrate": {"about": "Its own lines are of a hole on one atom near the clean slab's middle, which is only 4 Å under its outermost atoms, moved by their initial-state shifts to the mean of that element's atoms there.", "binding_energy_eV": {"Si 2p3/2": {"r²SCAN": 103.85, "HSE06": 103.91, "PBEsol": 103.99}}, "standard_deviation_of_those_atoms'_levels_in_r²SCAN_eV": {"Si": 0.17}, "electronic_permittivity_in_the_slab's_middle_in_r²SCAN": 11.3, "change_of_the_vacuum_level_from_the_clean_face's_in_r²SCAN_eV": -0.89}, "lines": [{"line": "Mo 3d5/2", "atom": "Mo1", "which_is": "Mo in C10H24MoN3, bonded to 3 N, and to Si of the surface", "atoms_like_it_with_itself": 1, "bond_lengths_ang": {"N": [1.75, 1.76, 1.95], "surface Si": [2.62]}, "height_over_the_clean_face's_outermost_heavy_atom_ang": 2.7, "binding_energy_eV": {"r²SCAN": 234.51, "HSE06": 234.98, "PBEsol": 234.2}, "shifts": [{"from": "free Mo(NtBu)2(NMe2)2's Mo bonded to 4 N", "eV": {"r²SCAN": -0.67, "HSE06": -0.77, "PBEsol": -0.64}, "initial-state_part_in_r²SCAN_eV": 0.79, "final-state_part_in_r²SCAN_eV": -1.46}], "in_r²SCAN": {"bader_charge_without_and_with_the_hole_e": [1.88, 1.43], "species'_gain_of_bader_electrons_with_the_hole": 0.52, "correction_for_the_hole's_images_already_included_eV": 3.08}}, {"line": "N 1s", "atom": "N2", "which_is": "N in C10H24MoN3, bonded to C and Mo", "atoms_like_it_with_itself": 2, "bond_lengths_ang": {"C": [1.45], "Mo": [1.76]}, "height_over_the_clean_face's_outermost_heavy_atom_ang": 3.1, "binding_energy_eV": {"r²SCAN": 401.84, "HSE06": 401.9, "PBEsol": 402.04}, "shifts": [{"from": "free Mo(NtBu)2(NMe2)2's N bonded to C and Mo", "eV": {"r²SCAN": -0.23, "HSE06": -0.29, "PBEsol": -0.24}, "initial-state_part_in_r²SCAN_eV": 1.1, "final-state_part_in_r²SCAN_eV": -1.33}], "in_r²SCAN": {"bader_charge_without_and_with_the_hole_e": [-1.13, -1.08], "species'_gain_of_bader_electrons_with_the_hole": 0.37, "range_of_the_like_atoms'_initial-state_shifts_from_this_one_eV": [0.0, 0.11], "correction_for_the_hole's_images_already_included_eV": 3.08}}, {"line": "C 1s", "atom": "C3", "which_is": "C in C10H24MoN3, bonded to 3 H and N", "atoms_like_it_with_itself": 2, "bond_lengths_ang": {"H": [1.09, 1.1, 1.1], "N": [1.45]}, "height_over_the_clean_face's_outermost_heavy_atom_ang": 3.5, "binding_energy_eV": {"r²SCAN": 290.64, "HSE06": 290.64, "PBEsol": 290.6}, "shifts": [{"from": "free Mo(NtBu)2(NMe2)2's C bonded to 3 H and N", "eV": {"r²SCAN": -0.12, "HSE06": -0.14, "PBEsol": -0.14}, "initial-state_part_in_r²SCAN_eV": 1.05, "final-state_part_in_r²SCAN_eV": -1.17}], "in_r²SCAN": {"bader_charge_without_and_with_the_hole_e": [0.34, -0.75], "species'_gain_of_bader_electrons_with_the_hole": 0.21, "correction_for_the_hole's_images_already_included_eV": 3.18}}, {"line": "N 1s", "atom": "N4", "which_is": "N in C10H24MoN3, bonded to 2 C and Mo", "atoms_like_it_with_itself": 1, "bond_lengths_ang": {"C": [1.45, 1.45], "Mo": [1.95]}, "height_over_the_clean_face's_outermost_heavy_atom_ang": 3.3, "binding_energy_eV": {"r²SCAN": 403.2, "HSE06": 403.23, "PBEsol": 403.37}, "shifts": [{"from": "free Mo(NtBu)2(NMe2)2's N bonded to 2 C and Mo", "eV": {"r²SCAN": 0.13, "HSE06": 0.11, "PBEsol": 0.13}, "initial-state_part_in_r²SCAN_eV": 1.57, "final-state_part_in_r²SCAN_eV": -1.44}], "in_r²SCAN": {"bader_charge_without_and_with_the_hole_e": [-1.2, -1.16], "species'_gain_of_bader_electrons_with_the_hole": 0.31, "correction_for_the_hole's_images_already_included_eV": 3.11}}, {"line": "C 1s", "atom": "C5", "which_is": "C in C10H24MoN3, bonded to N and 3 C", "atoms_like_it_with_itself": 2, "bond_lengths_ang": {"N": [1.45], "C": [1.53, 1.53, 1.53]}, "height_over_the_clean_face's_outermost_heavy_atom_ang": 3.8, "binding_energy_eV": {"r²SCAN": 290.72, "HSE06": 290.79, "PBEsol": 290.82}, "shifts": [{"from": "free Mo(NtBu)2(NMe2)2's C bonded to N and 3 C", "eV": {"r²SCAN": -0.28, "HSE06": -0.3, "PBEsol": -0.29}, "initial-state_part_in_r²SCAN_eV": 0.81, "final-state_part_in_r²SCAN_eV": -1.09}], "in_r²SCAN": {"bader_charge_without_and_with_the_hole_e": [0.45, -0.68], "species'_gain_of_bader_electrons_with_the_hole": 0.23, "range_of_the_like_atoms'_initial-state_shifts_from_this_one_eV": [0.0, 0.12], "correction_for_the_hole's_images_already_included_eV": 3.24}}, {"line": "C 1s", "atom": "C6", "which_is": "C in C10H24MoN3, bonded to 3 H and C", "atoms_like_it_with_itself": 6, "bond_lengths_ang": {"H": [1.09, 1.09, 1.09], "C": [1.53]}, "height_over_the_clean_face's_outermost_heavy_atom_ang": 3.7, "binding_energy_eV": {"r²SCAN": 289.54, "HSE06": 289.57, "PBEsol": 289.57}, "shifts": [{"from": "free Mo(NtBu)2(NMe2)2's C bonded to 3 H and C", "eV": {"r²SCAN": -0.33, "HSE06": -0.35, "PBEsol": -0.35}, "initial-state_part_in_r²SCAN_eV": 0.77, "final-state_part_in_r²SCAN_eV": -1.1}], "in_r²SCAN": {"bader_charge_without_and_with_the_hole_e": [0.01, -1.08], "species'_gain_of_bader_electrons_with_the_hole": 0.16, "range_of_the_like_atoms'_initial-state_shifts_from_this_one_eV": [-0.11, 0.19], "correction_for_the_hole's_images_already_included_eV": 3.24}}, {"line": "Si 2p3/2", "atom": "Si7", "which_is": "surface Si bonded to 3 Si, and to Mo of the species", "atoms_like_it_with_itself": 1, "bond_lengths_ang": {"Si": [2.37, 2.39, 2.42], "species Mo": [2.62]}, "height_over_the_clean_face's_outermost_heavy_atom_ang": 0.1, "binding_energy_eV": {"r²SCAN": 103.69, "HSE06": 103.8, "PBEsol": 103.87}, "shifts": [{"from": "the substrate's own line", "eV": {"r²SCAN": -0.15, "HSE06": -0.11, "PBEsol": -0.12}, "initial-state_part_in_r²SCAN_eV": -0.15, "final-state_part_in_r²SCAN_eV": 0.0}], "in_r²SCAN": {"bader_charge_without_and_with_the_hole_e": [-0.02, -1.28], "correction_for_the_hole's_images_already_included_eV": 2.75}}], "agreement_of_the_functionals": {"shifts_whose_sign_they_agree_on": 7, "shifts_whose_sign_they_disagree_on": 0, "their_mean_span": "0.05 eV, or 17% of the shifts' mean size"}, "clean_face's_top_atoms'_binding_energies_in_r²SCAN_eV": ["Si bonded to H and 3 Si, 0.0 Å deep: 104.12", "Si bonded to 4 Si, 1.2 Å deep: 103.87"], "structure": {"about": "In Å, with z along the outward normal. The atoms with lines are numbered, and the rest of the species and the slab's nearest atoms follow.", "cell_ang": [[10.872, 0.0, 0.0], [0.0, 10.872, 0.0], [0.0, 0.0, 26.0]], "atoms": ["Mo1 0.00 0.00 0.00", "N2 -0.43 1.66 0.36", "C3 -2.79 -0.73 0.82", "N4 -1.43 -1.18 0.59", "C5 -0.33 2.89 1.12", "C6 3.61 -1.68 1.03", "Si7 0.35 -0.42 -2.56", "C 2.67 -0.59 1.57", "C 3.41 0.75 1.60", "C 2.20 -0.97 2.98", "N 1.51 -0.51 0.72", "H 3.96 -1.43 0.03", "H 3.09 -2.64 0.98", "H 4.47 -1.79 1.69", "H 2.79 1.52 2.04", "H 4.33 0.66 2.19", "H 3.68 1.05 0.58", "H 1.69 -1.93 2.96", "H 1.51 -0.22 3.36", "H 3.05 -1.04 3.65", "C -0.22 2.53 2.60", "C -1.60 3.73 0.90", "C 0.89 3.68 0.66", "H -1.08 1.95 2.92", "H 0.68 1.94 2.78", "H -0.17 3.44 3.21", "H -1.68 4.02 -0.15", "H -2.49 3.16 1.16", "H -1.56 4.63 1.51", "H 1.81 3.13 0.86", "H 0.94 4.64 1.19", "H 0.84 3.89 -0.41", "C -1.20 -2.51 1.15", "H -1.36 -2.50 2.24", "H -0.19 -2.84 0.94", "H -1.90 -3.23 0.71", "H -2.94 0.26 0.39", "H -3.02 -0.69 1.89", "H -3.50 -1.42 0.34", "H 7.78 2.81 -1.34", "H -2.80 -2.82 -1.33", "H -0.30 -5.16 -1.30", "Si 1.27 1.31 -3.89", "Si -1.42 -1.34 -3.87", "H 2.41 -2.64 -1.36", "H 2.74 2.62 -1.31", "Si 2.02 -2.16 -2.71", "H 5.19 0.20 -1.33", "Si 7.45 3.26 -2.72", "Si -0.68 -4.85 -2.71", "Si -2.39 -3.16 -2.72", "Si 4.77 0.55 -2.72", "Si 3.07 2.25 -2.71"]}, "run_times": ["the ground state of a slab in VASP, in PBEsol and then r²SCAN, with its answer to a field (117 atoms): 590 s on 16 vCPUs (Intel Xeon).", "the ground state of a slab in VASP, in PBEsol and then r²SCAN and then HSE06 (117 atoms): 766 s on 16 vCPUs (Intel Xeon).", "a core hole of a slab in VASP, in PBEsol and then r²SCAN, 7 runs (117 atoms): 327 to 470 s each on 16 vCPUs (AMD EPYC, Intel Xeon).", "a core hole of a slab in VASP, in PBEsol and then r²SCAN and then HSE06, 7 runs (117 atoms): 381 to 633 s each on 16 vCPUs (AMD EPYC, Intel Xeon)."]}